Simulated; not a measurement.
{"what": "Modifying a surface, as before an etch: added HCl, on bare rutile SnO₂(110)", "coverage": "2 HCl molecules in the cell, which is 1.6 per nm², or 1/3 for each (1×1) cell of the unreconstructed face", "series": "The coverage changes, through 1, 2, 3, 4, 6 and 9 in the cell.", "method": "Plane-wave PAW DFT in our DFT code, with a smooth cutoff centred on 570 eV, a Γ-centred 2×2 mesh, a dipole correction, and Gaussian smearing of 0.02 eV, extrapolated to zero. Slabs and gases were relaxed in r²SCAN+rVV10. RPBE, rev-vdW-DF2 and HSE06 are single points on the r²SCAN+rVV10 structures and lattice, and of those only rev-vdW-DF2 has dispersion. The cell keeps the untreated lattice, so a modified layer can be strained. Energies have no zero-point, thermal or spin–orbit terms, and none is a barrier. Each slab's energy had a search for lower electronic states, spin-polarised ones included (a lighter one in HSE06). Each gas is the lowest of a few shapes, in each functional's own lowest spin, which needn't be the measured ground state.", "starting_surface": "Sn₄₈O₉₆, over 128.8 Å². The slab was cut from the bulk crystal, with 4 trilayers, of which the lowest 2 are held. Its back is bare and relaxed. Binding on this face changes with the number of layers. On the bare slab, split water is bound about 0.1 eV (6%) more weakly than with five or six.", "search": "Basin hopping with short anneals, on the learned potentials PET-MAD-XS and PET-MAD-S (1.6), which have no spin, tried 5,575 structures, with the added atoms on the surface, in its bonds and beneath it. The lowest structures with other added elements were also tried here, first on a learned potential. The surface's own atoms could move, but none was added or lost. A structure didn't count if a molecule had come off (but for a hydride that hydrogen bonds hold), if two like added atoms had bonded, if one lay among the held atoms, or if it stood over 6 Å above the starting top. DFT calculated 11 of them and relaxed 9, with PET-MAD-S choosing the optimiser's steps. The lowest in this cell needn't be the real surface's form, nor one that it can reach.", "known_errors": "This surface's values haven't been checked against measurements. On elemental metals, r²SCAN+rVV10 overbound 14 measured adatoms by a mean 12% of their bonds (0.41 eV), and RPBE erred by 5%. Against nine measured enthalpies of reactions among main-group gases, the bare electronic energies were off by a mean 2% (0.16 eV) in r²SCAN+rVV10, 8% in RPBE, 5% in rev-vdW-DF2 and 2% in HSE06. Against four of tungsten's fluorides, which also lack spin–orbit coupling, r²SCAN+rVV10 overbound by a mean 7% (0.9 eV). Removal energies haven't been checked against measurements, and aren't etch rates. They can jump by several eV between coverages, with how well the hole heals. Of about 1,600 whose remaining atoms another calculation also reached, a fifth were over 10% lower with the rest in its lowest known form. RPBE's removal energies can be far below the others'. In one test each on Si, TiN and HfO₂, relaxing the slabs in RPBE at its own volume raised them by 1, 5 and 19% (up to 0.65 eV), which closed under a fifth of that difference. A second search, twice as hard and from another seed, ended over 0.05 eV a cell above or below the first in 3 of 78 plain overlayers, and in 33 of 76 rebuilt layers. Those 33 differed by a median 3% of the mean reaction energy (0.04 eV), and four by over 10%. On the same structures and one k-point, VASP differed from our DFT code by a mean 0.7% in both 173 reaction energies (0.01 eV) and 100 removal energies (0.03 eV).", "lowest_structure_in_r²SCAN+rVV10": "The added atoms lie on the surface, and break none of its back bonds. Still whole: 0 of the 2 HCl.", "reaction_energies_eV (negative is downhill)": [{"reaction": "HCl(g) → HCl(surface, split or whole)", "mean_from_the_starting_surface": {"r²SCAN+rVV10": -2.51, "RPBE": -1.56, "rev-vdW-DF2": -2.14, "HSE06": -2.21}, "methods_on_its_sign": "they agree", "mean_from_1_to_2_in_the_cell": {"r²SCAN+rVV10": -2.55, "RPBE": -1.59, "rev-vdW-DF2": -2.17, "HSE06": -2.25}}], "taking_off_an_atom": {"about": "The energy to take one atom of the surface into the gas, alone or with ligands from within 5 Å. PET-MAD-S ranked up to 12 unlike atoms that have enough within that reach, mostly with only their own and the nearest others, and DFT relaxed what the easiest of those left behind. That had no further search, so each value is an upper bound on its reaction's energy in this cell. A lone atom was taken from a modified site. Bonds and moves are net changes, since a like atom can drop into the hole. Only these products were tried.", "from_this_surface": [{"leaves_as": "H₂O(g)", "its_unpaired_electrons_in_r²SCAN+rVV10": 0, "energy_eV": {"r²SCAN+rVV10": 4.99, "RPBE": 3.92, "rev-vdW-DF2": 4.43, "HSE06": 4.7}, "methods_on_the_sign": "they agree", "bonds_cut": {"Sn–O": 3, "O–H": 2}, "net_bonds_gained_by_the_rest": {"Sn–Cl": 2}, "its_ligands": "It had none of its 2 ligands, and took 2 from other atoms.", "atoms_tried": 1, "largest_move_of_the_rest_Å": 2.23, "with_the_rest_in_its_lowest_known_form": {"about": "Another calculation reached a lower structure of the remaining atoms, as the surface with O replaced by 2 Cl (1 in the cell). Getting there from this one may take several hops, which weren't calculated.", "energy_eV": {"r²SCAN+rVV10": 2.69, "RPBE": 1.78, "rev-vdW-DF2": 2.3, "HSE06": 2.4}}}]}, "the_modified_layer": {"about": "All in r²SCAN+rVV10, as means over each group. For the surface's own atoms, two numbers are the values before and after the modification. Bonds are judged by distance. A back bond joins two of the starting surface's atoms, other than H and terminal groups, and counts as broken once it's 25% longer or another atom has gone into it. ICOHP (more negative for a stronger covalent bond, and not a bond energy) and the bond order ICOBI come from our DFT code's own, still provisional projection, and compare only between bonds of the same elements. Bader's charges are left out where their basins are in doubt. Löwdin's depend on the projection, and show only trends.", "added_atoms": [{"atoms": "2 Cl, bonded to 1 Sn", "height_over_those_Å": 2.38, "Bader_charge_e": -0.61, "Löwdin_charge_e": -0.36, "Cl–Sn": {"length_Å": 2.392, "ICOHP_eV": -5.11, "ICOBI": 0.68}}, {"atoms": "2 H, bonded to 1 O", "height_over_those_Å": 0.72, "Bader_charge_e": 0.63, "Löwdin_charge_e": 0.42, "H–O": {"length_Å": 0.972, "ICOHP_eV": -9.12, "ICOBI": 0.76}}], "lowest_and_highest_added_atom_over_the_starting_top_Å": [0.7, 1.01], "mean_distance_to_the_nearest_like_added_atom_Å": {"Cl": 6.71, "H": 6.71}, "the_surface's_atoms": [{"atoms": "2 O, bonded to 1 H of the added atoms", "rise_Å": -0.02, "Bader_charge_e": [-1.22, -1.26], "change_of_Löwdin_charge_e": 0.1, "back_bonds_an_atom": {"before": 2.0, "kept": 2.0}, "kept_back_bonds": {"to": "Sn", "length_Å": [1.978, 2.107], "ICOHP_eV": [-6.07, -4.16], "ICOBI": [0.688, 0.442]}}, {"atoms": "2 Sn, bonded to 1 Cl of the added atoms", "rise_Å": 0.2, "Bader_charge_e": [2.53, 2.52], "change_of_Löwdin_charge_e": -0.14, "back_bonds_an_atom": {"before": 5.0, "kept": 5.0}, "kept_back_bonds": {"to": "O", "length_Å": [2.035, 2.084], "ICOHP_eV": [-5.0, -4.4], "ICOBI": [0.572, 0.471]}}], "broken_back_bonds_in_the_cell": 0}, "levels_eV": {"about": "The edges are the highest filled and lowest empty levels on the mesh, from the vacuum over the top face. The whole slab's are often states of its untreated back, so the upper half's take only levels with a third or more of their weight above about the starting slab's middle, and can jump by 1 eV or more as a level crosses that share. They are a thin slab's, which may be surface states, and aren't the bulk's ionisation energy or electron affinity.", "edges": {"r²SCAN+rVV10": {"before": {"whole_slab": [-7.85, -6.41], "upper_half": [-7.85, -6.41]}, "after": {"whole_slab": [-7.81, -6.32], "upper_half": [-7.92, -5.78]}}, "HSE06": {"before": {"whole_slab": [-8.66, -6.23], "upper_half": [-8.66, -6.23]}, "after": {"whole_slab": [-8.6, -6.12], "upper_half": [-8.75, -6.12]}}}, "rise_of_the_vacuum_level_over_the_held_atoms'_potential": {"r²SCAN+rVV10": -0.03, "RPBE": 0.03, "rev-vdW-DF2": -0.02, "HSE06": -0.05}}, "other_structures": {"others_that_r²SCAN+rVV10_relaxed_to_within_0.01_to_0.2_eV_a_cell": 2, "some_with_other_sites_or_bonds (which needn't be the next lowest)": [{"r²SCAN+rVV10_energy_above_this_one_eV_a_cell": 1.5, "added_atoms": "2 Cl bonded to 1 Sn; 2 H bonded to 1 O. Broken bonds of the surface's own: 1."}]}, "structure": {"about": "Relaxed in r²SCAN+rVV10, in Cartesian Å, and without its 102 deepest atoms.", "cell": [[11.709, 0.0, 0.0], [4.018, 10.997, 0.0], [0.0, 0.0, 32.0]], "added": ["Cl 7.04 1.10 15.89", "Cl 3.19 6.60 15.89", "H 13.48 8.62 15.58", "H 5.62 3.12 15.58"], "others": ["O 2.65 1.83 14.87", "O 10.52 7.33 14.87", "O 15.71 10.96 14.87", "O 7.85 5.46 14.87", "O 5.24 3.66 14.86", "O 13.11 9.16 14.86", "Sn 1.31 0.92 13.74", "Sn 9.17 6.42 13.74", "O 11.81 2.64 13.63", "O 7.96 8.14 13.63", "Sn 3.86 2.71 13.59", "Sn 11.73 8.21 13.59", "Sn 6.61 4.63 13.59", "Sn 14.47 10.13 13.59", "O 10.38 4.69 13.58", "O 6.53 10.19 13.58", "O 2.71 4.44 13.53", "O 10.57 9.94 13.53", "O 9.23 0.81 13.53", "O 5.38 6.31 13.53", "Sn 3.31 6.43 13.51", "Sn 7.15 0.93 13.51", "O 12.93 6.53 13.44", "O 5.07 1.03 13.44", "O 7.78 2.92 13.44", "O 3.93 8.42 13.44", "Sn 9.79 2.75 13.29", "Sn 12.40 4.58 13.29", "Sn 5.95 8.25 13.29", "Sn 8.56 10.08 13.29", "O 5.22 3.70 12.31", "O 13.08 9.20 12.31", "O 2.55 1.83 12.23", "O 10.41 7.32 12.23", "O 0.03 0.06 12.23", "O 7.89 5.56 12.23", "O 3.32 6.41 11.42", "O 7.17 0.91 11.42", "O 12.39 4.55 11.31", "O 9.82 2.76 11.31", "O 5.97 8.25 11.31", "O 8.54 10.05 11.31"]}, "run_times": ["r²SCAN+rVV10 relaxation of the starting surface in our DFT code, with other functionals' single points (144 atoms): 1,096 s on 16 vCPUs (AMD EPYC).", "r²SCAN+rVV10 relaxations of a gas in our DFT code, with other functionals' single points, 2 runs (2 to 3 atoms): 291 to 800 s each on 8 vCPUs (AMD EPYC).", "relaxations with the treatment undone, on the learned potential PET-MAD-S (1.6): 37 s on 16 vCPUs (AMD EPYC).", "HSE06 single points in our DFT code, from r²SCAN+rVV10's states, 2 runs (144 to 145 atoms): 2,772 to 5,319 s each on 32 vCPUs (AMD EPYC 9755).", "basin hopping on the learned potentials PET-MAD-XS and PET-MAD-S (1.6), 2 runs (148 atoms): 1,519 to 1,602 s each on 16 vCPUs (Intel Xeon).", "r²SCAN+rVV10 relaxations of a coverage's candidates in our DFT code, with other functionals' single points (148 atoms): 2,309 s on 16 vCPUs (AMD EPYC).", "relaxations with a learned potential, and not DFT (148 atoms): 2 s on one shared H100.", "r²SCAN+rVV10 relaxations of the surfaces that products leave behind, in our DFT code, with other functionals' single points (145 atoms): 1,161 s on 16 vCPUs (AMD EPYC)."]}